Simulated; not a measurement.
{"formula": "Ba3Er2O5Cl2", "space_group": "I4/mmm", "property": "electronic permittivity and Born charges", "method": {"name": "HSE06 perturbation theory, with the ions held, on the structure from r²SCAN", "program": "our DFT code", "known_error": "In our tests of HSE06 on 19 crystals without moments, the electronic permittivity was typically 2% from the measured one, and at worst 35% too low, but no tested crystal had 4f in the core."}, "notes": ["The indices and the reflectance, at normal incidence, hold well below the gap and above the vibrations, and the polarisability is by Clausius and Mossotti's relation. A single permittivity is a mean over directions, and the single index and the reflectance follow from the mean electronic permittivity. The principal indices are listed lowest first, and the birefringence is their spread.", "Tensors have x along a and y in the plane of a and b, and a Born tensor is that of the atom at its site's listed position, with a row for each direction of the field. An element's sites are numbered in the structure's order.", "The remaining notes are on the crystal's structure and ground state.", "Er is calculated as trivalent, with its 4f electrons held in the core, so their moment and levels are left out. Its PAW file is pslibrary's, regenerated with an added f projector that was set by agreement with VASP.", "The gap in r²SCAN is usually too narrow, but the 4f levels that are left out, above all Pr's and Tb's, can really lie inside a wide gap, and make the real one narrower still."], "caution": "Some of these results are doubtful; see the notes after them.", "values": {"electronic_permittivity": 3.49, "refractive_index": 1.87, "principal_refractive_indices": [1.859, 1.871, 1.871], "birefringence": 0.012, "reflectance_below_the_gap": 0.091, "electronic_polarisability_Å3_per_formula_unit": 25.8, "electronic_permittivity_tensor": [[3.5, 0, 0], [0, 3.5, 0], [0, 0, 3.45]], "born_charges_e": [{"site": "Ba1", "mean": 2.64, "tensor": [[2.7, 0, 0], [0, 2.7, 0], [0, 0, 2.54]]}, {"site": "Ba2", "mean": 2.62, "tensor": [[2.64, 0, 0], [0, 2.64, 0], [0, 0, 2.57]]}, {"site": "Er", "mean": 3.63, "tensor": [[3.84, 0, 0], [0, 3.84, 0], [0, 0, 3.19]]}, {"site": "O1", "mean": -2.36, "tensor": [[-1.82, 0, 0], [0, -1.82, 0], [0, 0, -3.44]]}, {"site": "O2", "mean": -2.52, "tensor": [[-3.39, 0, 0], [0, -2.31, 0], [0, 0, -1.85]]}, {"site": "Cl", "mean": -1.35, "tensor": [[-1.22, 0, 0], [0, -1.22, 0], [0, 0, -1.62]]}]}, "structure": {"cell": {"a": 4.386, "c": 24.819}, "sites": [["Ba", "2a", 0, 0, 0], ["Ba", "4e", 0, 0, 0.1612], ["Er", "4e", 0, 0, 0.4154], ["O", "2b", 0, 0, 0.5], ["O", "8g", 0, 0.5, 0.0956], ["Cl", "4e", 0, 0, 0.2954]], "relaxed_in": "r²SCAN", "starting_structure": "a calculated one from the Open Quantum Materials Database"}, "ground_state": {"method": "r²SCAN", "program": "our DFT code", "energy_above_hull_meV_per_atom": 0, "magnetic_order_without_4f_moments": "none"}, "notes_on_the_results": {"notes": ["The structure's stability wasn't tested in HSE06. In r²SCAN a vibration at Γ is imaginary, at 23i cm⁻¹."]}, "run_times": {"this_property": ["Our DFT code, HSE06 single point (12 atoms, 25 k-points): 33 s on 16 vCPUs (AMD EPYC).", "Our DFT code, HSE06 DFPT permittivity and Born charges with their ground state (12 atoms, 25 k-points): 3.7 min on 16 vCPUs (AMD EPYC).", "Together these used 68 vCPU-minutes."]}}